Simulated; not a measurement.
{"formula": "C8H10BaN4O8", "space_group": "P-1", "property": "band gap", "method": {"name": "HSE06, without phonons or spin–orbit coupling, but for the values that name the coupling", "program": "dft", "known_error": "In our tests on crystals other than halides to which it gave 4 to 6 eV, HSE06 missed 14 measured band gaps by 0.4 eV on average, nearly always too narrow, and 28 edges of absorption by as much, either way."}, "notes": ["Coordinates of k are in the reciprocal axes of the conventional cell."], "structure": {"cell": {"a": 7.329, "b": 9.653, "c": 9.749, "alpha": 64.34, "beta": 71.92, "gamma": 81.04}, "sites": [["Ba", "2i", 0.2135, 0.385, 0.1118], ["C", "2i", 0.1069, 0.3017, 0.7932], ["C", "2i", 0.0971, 0.2745, 0.559], ["C", "2i", 0.149, 0.1189, 0.628], ["C", "2i", 0.187, 0.0568, 0.7746], ["C", "2i", 0.3056, 0.9397, 0.2011], ["C", "2i", 0.3398, 0.8783, 0.35], ["C", "2i", 0.3952, 0.7248, 0.4195], ["C", "2i", 0.3923, 0.6902, 0.1883], ["O", "2i", 0.0828, 0.3822, 0.8687], ["O", "2i", 0.0649, 0.3451, 0.4252], ["O", "2i", 0.1648, 0.663, 0.8315], ["O", "2i", 0.2417, 0.9191, 0.8466], ["O", "2i", 0.2546, 0.0765, 0.1273], ["O", "2i", 0.4273, 0.6577, 0.5547], ["O", "2i", 0.4356, 0.2052, 0.2996], ["O", "2i", 0.4221, 0.6077, 0.1132], ["N", "2i", 0.0784, 0.3595, 0.6475], ["N", "2i", 0.1638, 0.1523, 0.8519], ["N", "2i", 0.3309, 0.8386, 0.1279], ["N", "2i", 0.4201, 0.636, 0.334], ["H", "2i", 0.0327, 0.4741, 0.6066], ["H", "2i", 0.1933, 0.1116, 0.9608], ["H", "2i", 0.1876, 0.7601, 0.8328], ["H", "2i", 0.1615, 0.0476, 0.5656], ["H", "2i", 0.2475, 0.6612, 0.732], ["H", "2i", 0.3255, 0.9522, 0.4099], ["H", "2i", 0.3039, 0.8765, 0.0188], ["H", "2i", 0.4535, 0.8483, 0.7439], ["H", "2i", 0.4722, 0.5236, 0.38], ["H", "2i", 0.477, 0.2419, 0.3639]], "relaxed_in": "r²SCAN+rVV10", "starting_structure": "a measured one from the Crystallography Open Database"}, "values": {"band_gap_eV": 4.77, "gap_type": "indirect, but nearly direct", "valence_top_at": "Γ", "conduction_bottom_at": "zone-boundary point k = (0, 0.5, 0.5)", "least_direct_gap_eV": 4.79, "least_direct_gap_at": "zone-boundary point k = (0, 0.5, 0.5)", "band_gap_with_spin_orbit_eV": 4.77}, "ground_state": {"method": "r²SCAN+rVV10", "program": "dft", "energy_above_hull_meV_per_atom": 69, "band_gap_eV": 3.95, "magnetic_order": "none"}, "notes_on_the_results": {"notes": ["Spin–orbit coupling doesn't change the gap in r²SCAN on this structure, and so is taken not to change HSE06's."]}, "run_times": {"this_property": ["HSE06 single point with band energies (62 atoms, 12 k-points, bands at 7 k-points): 46 s on 16 vCPUs (AMD EPYC).", "r²SCAN single point, 2 runs (62 atoms): 12 s (24 k-points) and 29 s (80 k-points) on 16 vCPUs (AMD EPYC).", "r²SCAN single point with band energies, 2 runs (62 atoms, 24 k-points): 22 s (bands at 29 k-points) and 36 s (bands at 76 k-points) on 16 vCPUs (AMD EPYC).", "r²SCAN+SOC single point with band energies (62 atoms, 24 k-points, with a search for the band edges over many further k-points): 37 s on 16 vCPUs (AMD EPYC).", "Together these used 49 vCPU-minutes.", "Of these, the runs added for a study of the band edges with spin–orbit coupling (methods run: r²SCAN, r²SCAN+SOC) used 36 vCPU-minutes.", "A calculation may also rest on runs that weren't added for it."]}}